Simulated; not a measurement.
{"formula": "Fe2SiO4", "space_group": "Pnma", "property": "the elastic constants, and the bulk, shear and Young's moduli, in a hybrid", "method": {"name": "small strains in a hybrid, starting from the crystal as relaxed in B3LYP", "program": "dft", "run_in": "B3LYP", "as_run": ["The DFT code strained the relaxed crystal in B3LYP. Its stresses aren't corrected for its coarse k-mesh, since r²SCAN may not hold this insulator's state."], "by_quantity": ["elastic constant C₁₁, elastic constant C₁₂, elastic constant C₁₃, elastic constant C₃₃, elastic constant C₄₄, elastic constant C₆₆: B3LYP; from a calculation that gave no moduli"], "in_general": "The crystal is strained slightly along each independent direction, in the hybrid that relaxed it and its own magnetic order. Each cell's atoms are relaxed on a coarse k-mesh, and r²SCAN's change of stress on a fine one corrects for that, except in a magnetic or correlated insulator, or where a strain nearly closes r²SCAN's gap. The moduli are Hill's means at 0 K. The DFT code relaxes the crystal and each strained cell's atoms, and gives the stresses. Our own scripts combine them and fit the constants."}, "caution": "Some of these results are doubtful; see the notes after them.", "values": {"bulk_modulus_in_GPa": null, "shear_modulus_in_GPa": null, "Young's_modulus_in_GPa": null}, "structure": {"cell": {"a": 10.623, "b": 6.119, "c": 4.862}, "sites": [["Fe", "4a", 0, 0, 0], ["Fe", "4c", 0.2176, 0.25, 0.4866], ["Si", "4c", 0.4024, 0.25, 0.9328], ["O", "4c", 0.0443, 0.25, 0.7086], ["O", "4c", 0.4093, 0.25, 0.2679], ["O", "8d", 0.1655, 0.5362, 0.2951]], "relaxed_in": "B3LYP", "starting_structure": "a measured one from the Crystallography Open Database"}, "notes_on_the_results": {"notes": ["The DFT code strained the relaxed crystal in B3LYP. Its stresses aren't corrected for its coarse k-mesh, since r²SCAN may not hold this insulator's state.", "Elastic constants in GPa (atoms relaxed under strains of about 1%, x along a and y in the plane of a and b): C₁₁ = 159, C₁₂ = 88.4, C₁₃ = 65.1, C₂₂ = 244, C₂₃ = 80.0, C₃₃ = 244, C₄₄ = 32.4, C₅₅ = 48.1, C₆₆ = −20.9.", "The crystal is mechanically unstable, and has no moduli: the strain ε₆ lowers its energy.", "The constants are rough, as the different strains' results disagree by up to 15 GPa."], "on_the_method": {"caveats": ["The crystal is mechanically unstable, and has no moduli: the strain ε₆ lowers its energy.", "The constants are rough, as the different strains' results disagree by up to 15 GPa."]}}, "run_times": {"this_calculation": ["B3LYP relaxation in a fixed cell for the elastic constants, 7 runs (28 atoms, 30 k-points, spin-polarised): from 20 min (3 steps) to 4.9 h (24 steps) on 16 vCPUs, summing to 13 h."]}}